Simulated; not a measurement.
{"material": "amorphous P₂Sn₂O₉ on 4H-SiC", "family": "amorphous insulators on GaN and silicon carbide", "design": {"channel": "4H-SiC", "host": "Sn", "guest": "P", "share": 0.5, "nitrogen": 0}, "what": "one cell of amorphous P₂Sn₂O₉", "formula": "Sn16O72P16", "method": "Quenched from the melt with the learned potential PET-MAD, which also gave the vibrations, and relaxed with its cell in r²SCAN (our DFT code). The gap with vibrations is from one snapshot, so its difference from the gap at rest is noisy. A gap is at Γ. It passes over one filled level for every 20 anions, and up to as many empty ones that are spread over fewer than ten atoms. The optical permittivity is from r²SCAN in VASP.", "check_against_measurements": {"summary": "Barriers for holes were compared with 18 photoemission values from three groups, mostly of simple oxides on GaN. A change of insulator within one group's values was 0.63 eV off, against 1.03 eV for predicting no change, but among the metal oxides alone it was hardly better than predicting no change. Barriers for electrons failed the same check (1.6 eV off, no better than no change), and oxynitrides, the interface's own dipole and the other properties are unchecked.", "properties": {"barrier for holes": {"bar": "missed, with an error in a change of 0.63 eV, where 0.5 was allowed and predicting no change gives 1.03", "least_change_taken_as_resolved": "0.65 eV"}}, "failed": {"barrier for electrons": "an error in a change of 1.63 eV, against a bar of 0.50 and 1.60 for predicting no change"}}, "known_limit": "Against 12 measured cases on GaN and SiC, ten of this method's conduction edges were within about 0.8 eV, as often high as low. MgO's was about 3 eV too low, and that of an oxide of Al and Ti 1.5 eV too high. So a change in the barrier for electrons between insulators was no better than predicting none.", "caveats": ["By our own rule, a cell is partly crystallised if its cations' strongest Bragg peak is over half a perfect crystal's. Glassy ones have 0.15 to 0.4 of it, and some lie between.", "The hybrid's gaps of these glasses can miss those of real films by about 2 eV either way. Silica's is 9.9 eV against a measured 8.9 (Afanas'ev and Stesmans, 2000), and MgO's barriers on GaN are 2.3 eV for holes and 0.1 for electrons, against a measured 1.2 and 2.8 (Supardan and colleagues, 2019)."], "quench_ps": 14.7, "partly_crystallised": false, "density_g_cm3": 3.657, "optical_permittivity_zz": 2.627, "gap_ev": {"r2scan": 2.741, "hse06": 3.865, "dielectric_dependent_pbe0": 5.953, "dielectric_dependent_pbe0_with_vibrations": 5.872}, "cations": {"P": {"anions_around": 4.0, "median_bond_angstrom": 1.534}, "Sn": {"anions_around": 5.375, "median_bond_angstrom": 2.039}}, "largest_force_left_ev_angstrom": 0.046, "structure_from_learned_potential": {"lattice_angstrom": [[11.87, 0.0, 0.0], [0.0, 11.87, 0.0], [0.0, 0.0, 11.87]], "sites_fractional": [["O", 0.0941, 0.0565, 0.3727], ["P", 0.8516, 0.2604, 0.4354], ["Sn", 0.4956, 0.4858, 0.2914], ["P", 0.8491, 0.1631, 0.0922], ["O", 0.5186, 0.7863, 0.2132], ["O", 0.131, 0.5195, 0.8774], ["O", 0.8114, 0.7089, 0.2796], ["P", 0.8358, 0.2775, 0.6897], ["P", 0.1602, 0.0796, 0.6477], ["O", 0.4968, 0.6887, 0.0199], ["O", 0.12, 0.8939, 0.0539], ["O", 0.3785, 0.9306, 0.3827], ["P", 0.2818, 0.3469, 0.4067], ["Sn", 0.7634, 0.8348, 0.3715], ["O", 0.866, 0.6247, 0.8174], ["O", 0.109, 0.4626, 0.6663], ["O", 0.7053, 0.2462, 0.6819], ["O", 0.5916, 0.2565, 0.8598], ["Sn", 0.2658, 0.9432, 0.1189], ["O", 0.0596, 0.3317, 0.8252], ["Sn", 0.3123, 0.0028, 0.813], ["P", 0.0534, 0.6916, 0.6096], ["O", 0.2077, 0.8858, 0.264], ["O", 0.2546, 0.9899, 0.6509], ["O", 0.8035, 0.8257, 0.0718], ["O", 0.8518, 0.3875, 0.7479], ["O", 0.839, 0.5378, 0.4379], ["O", 0.9653, 0.2925, 0.3828], ["O", 0.049, 0.0385, 0.6001], ["P", 0.8235, 0.6162, 0.547], ["O", 0.788, 0.7324, 0.5118], ["O", 0.0087, 0.805, 0.5714], ["Sn", 0.0114, 0.6379, 0.8864], ["O", 0.3232, 0.2568, 0.1112], ["O", 0.8115, 0.0368, 0.0608], ["O", 0.7471, 0.5617, 0.6299], ["O", 0.6138, 0.4322, 0.7434], ["P", 0.5972, 0.3058, 0.741], ["O", 0.7647, 0.3528, 0.3824], ["O", 0.6145, 0.8833, 0.4165], ["O", 0.3188, 0.0308, 0.9842], ["O", 0.0026, 0.8049, 0.9075], ["Sn", 0.526, 0.9521, 0.2952], ["O", 0.5233, 0.1207, 0.3207], ["O", 0.4177, 0.5995, 0.1922], ["O", 0.4699, 0.952, 0.8449], ["P", 0.7711, 0.4794, 0.3405], ["O", 0.9499, 0.609, 0.5868], ["O", 0.2169, 0.4582, 0.3794], ["P", 0.4403, 0.7177, 0.1392], ["O", 0.552, 0.3612, 0.1861], ["O", 0.926, 0.1505, 0.1925], ["Sn", 0.831, 0.6547, 0.1282], ["O", 0.3907, 0.3458, 0.3262], ["O", 0.5358, 0.1834, 0.0547], ["O", 0.1635, 0.2026, 0.9791], ["O", 0.1925, 0.8719, 0.4698], ["O", 0.9051, 0.2096, 0.9867], ["O", 0.3087, 0.7337, 0.3649], ["P", 0.589, 0.5943, 0.9931], ["O", 0.8049, 0.1478, 0.4266], ["O", 0.7512, 0.4238, 0.9542], ["O", 0.8689, 0.3018, 0.563], ["O", 0.6356, 0.6263, 0.8791], ["O", 0.8966, 0.925, 0.3824], ["Sn", 0.6314, 0.3311, 0.0182], ["Sn", 0.0253, 0.1771, 0.8739], ["Sn", 0.4592, 0.2168, 0.2064], ["Sn", 0.7495, 0.5129, 0.8079], ["O", 0.65, 0.5231, 0.3473], ["O", 0.0859, 0.6897, 0.7307], ["P", 0.2009, 0.2134, 0.0994], ["O", 0.0099, 0.0114, 0.9173], ["O", 0.2041, 0.1881, 0.5929], ["P", 0.138, 0.4264, 0.782], ["O", 0.1842, 0.8951, 0.8521], ["P", 0.7366, 0.9312, 0.0936], ["O", 0.5004, 0.281, 0.6617], ["O", 0.214, 0.2469, 0.373], ["O", 0.4377, 0.5507, 0.4355], ["P", 0.2728, 0.8595, 0.3716], ["O", 0.4337, 0.9983, 0.1544], ["O", 0.7447, 0.2337, 0.1159], ["Sn", 0.0341, 0.9373, 0.4658], ["O", 0.2647, 0.3842, 0.7861], ["O", 0.3338, 0.7786, 0.1044], ["O", 0.1189, 0.2898, 0.1669], ["O", 0.6728, 0.6066, 0.0918], ["O", 0.6334, 0.9388, 0.0172], ["O", 0.9003, 0.181, 0.7412], ["Sn", 0.3285, 0.271, 0.6807], ["O", 0.1492, 0.6511, 0.5306], ["O", 0.6995, 0.9427, 0.2184], ["O", 0.143, 0.109, 0.7734], ["Sn", 0.0638, 0.1893, 0.2917], ["Sn", 0.4938, 0.032, 0.988], ["P", 0.0806, 0.9038, 0.9303], ["O", 0.8277, 0.4917, 0.229], ["O", 0.1927, 0.0996, 0.1666], ["O", 0.964, 0.6123, 0.0479], ["O", 0.5309, 0.4795, 0.998], ["O", 0.3673, 0.158, 0.7922], ["O", 0.325, 0.3569, 0.5276], ["Sn", 0.2807, 0.5955, 0.4494]]}, "structure_after_r2scan": {"lattice_angstrom": [[11.904, 0.404, 0.099], [0.404, 11.453, 0.246], [0.099, 0.246, 11.834]], "sites_fractional": [["O", 0.0814, 0.0694, 0.3687], ["P", 0.8685, 0.2631, 0.4469], ["Sn", 0.4837, 0.4865, 0.3147], ["P", 0.8621, 0.1585, 0.0797], ["O", 0.5083, 0.7868, 0.2199], ["O", 0.1395, 0.5041, 0.8572], ["O", 0.8014, 0.7044, 0.2717], ["P", 0.8484, 0.2841, 0.6924], ["P", 0.1855, 0.0504, 0.6477], ["O", 0.4897, 0.696, 0.0269], ["O", 0.1107, 0.9166, 0.0656], ["O", 0.3706, 0.9135, 0.4032], ["P", 0.2703, 0.3421, 0.4075], ["Sn", 0.7643, 0.8476, 0.3505], ["O", 0.8572, 0.6299, 0.8277], ["O", 0.1888, 0.4945, 0.6452], ["O", 0.7227, 0.2511, 0.6803], ["O", 0.6025, 0.2452, 0.8579], ["Sn", 0.2597, 0.956, 0.1216], ["O", 0.0859, 0.3314, 0.7524], ["Sn", 0.3253, 0.9671, 0.8254], ["P", 0.0226, 0.7093, 0.6101], ["O", 0.211, 0.8962, 0.2722], ["O", 0.2613, 0.9374, 0.6715], ["O", 0.7938, 0.8169, 0.0515], ["O", 0.8576, 0.394, 0.7529], ["O", 0.8259, 0.5335, 0.4479], ["O", 0.9655, 0.3103, 0.3781], ["O", 0.0668, 0.0408, 0.6079], ["P", 0.806, 0.6248, 0.5468], ["O", 0.7705, 0.7431, 0.4992], ["O", 0.9693, 0.831, 0.584], ["Sn", 0.0071, 0.6275, 0.8858], ["O", 0.3126, 0.2804, 0.0982], ["O", 0.848, 0.0219, 0.0626], ["O", 0.729, 0.578, 0.6357], ["O", 0.6114, 0.4345, 0.746], ["P", 0.6071, 0.304, 0.7402], ["O", 0.7601, 0.3418, 0.401], ["O", 0.6171, 0.9001, 0.4089], ["O", 0.311, 0.0446, 0.9797], ["O", 0.0175, 0.7915, 0.9342], ["Sn", 0.5017, 0.9528, 0.3027], ["O", 0.4893, 0.1257, 0.3258], ["O", 0.413, 0.5998, 0.2011], ["O", 0.4727, 0.9082, 0.8883], ["P", 0.76, 0.4753, 0.3527], ["O", 0.9285, 0.6179, 0.5942], ["O", 0.1967, 0.4582, 0.4046], ["P", 0.4327, 0.7211, 0.1469], ["O", 0.5499, 0.3651, 0.2004], ["O", 0.9277, 0.1638, 0.187], ["Sn", 0.8245, 0.6436, 0.1239], ["O", 0.3683, 0.3585, 0.3156], ["O", 0.5208, 0.1967, 0.0527], ["O", 0.1592, 0.2391, 0.9636], ["O", 0.1743, 0.8845, 0.4779], ["O", 0.9222, 0.2079, 0.9756], ["O", 0.2858, 0.7203, 0.3895], ["P", 0.5823, 0.5977, 0.9945], ["O", 0.8512, 0.1375, 0.4568], ["O", 0.7463, 0.421, 0.9511], ["O", 0.8874, 0.314, 0.5677], ["O", 0.6228, 0.6368, 0.8779], ["O", 0.9081, 0.9114, 0.3594], ["Sn", 0.628, 0.3283, 0.0144], ["Sn", 0.0449, 0.1812, 0.8556], ["Sn", 0.4443, 0.234, 0.2033], ["Sn", 0.7415, 0.5221, 0.8077], ["O", 0.6378, 0.5228, 0.3625], ["O", 0.0639, 0.6928, 0.7291], ["P", 0.1925, 0.244, 0.0862], ["O", 0.0262, 0.0054, 0.8887], ["O", 0.253, 0.1381, 0.5789], ["P", 0.1744, 0.4239, 0.7578], ["O", 0.2038, 0.8629, 0.882], ["P", 0.7465, 0.9382, 0.0795], ["O", 0.5184, 0.275, 0.6575], ["O", 0.2082, 0.2449, 0.3644], ["O", 0.4178, 0.5367, 0.462], ["P", 0.2604, 0.8543, 0.3863], ["O", 0.426, 0.0046, 0.1528], ["O", 0.7438, 0.2154, 0.0941], ["Sn", 0.0127, 0.9601, 0.4685], ["O", 0.2915, 0.3562, 0.7781], ["O", 0.3241, 0.7859, 0.1099], ["O", 0.107, 0.3224, 0.1535], ["O", 0.6686, 0.5996, 0.0893], ["O", 0.6553, 0.9874, 0.9987], ["O", 0.9167, 0.1794, 0.7421], ["Sn", 0.3552, 0.2345, 0.6713], ["O", 0.1098, 0.6738, 0.52], ["O", 0.702, 0.9468, 0.202], ["O", 0.1777, 0.1045, 0.769], ["Sn", 0.063, 0.2068, 0.2778], ["Sn", 0.4899, 0.0411, 0.9863], ["P", 0.0896, 0.8955, 0.9403], ["O", 0.8167, 0.4808, 0.2398], ["O", 0.183, 0.1234, 0.1552], ["O", 0.9587, 0.5838, 0.0455], ["O", 0.5245, 0.4819, 0.9968], ["O", 0.4084, 0.11, 0.7791], ["O", 0.3308, 0.3263, 0.5202], ["Sn", 0.2561, 0.5813, 0.4972]]}, "run_times": ["r²SCAN and HSE06 on the channel's crystal in our DFT code (8 atoms): 8 s on 16 vCPUs (Intel Xeon).", "melt, quench and vibrations of the glass with PET-MAD, 6 runs (104 atoms): 1,321 to 2,279 s each on 4 vCPUs (AMD EPYC, Intel Xeon).", "r²SCAN relaxation of the glass in our DFT code, 6 runs (104 atoms): 208 to 545 s each on 16 vCPUs (AMD EPYC, Intel Xeon).", "levels of the glass in our DFT code, once with HSE06 and twice with dielectric-dependent PBE0, 6 runs (104 atoms): 262 to 427 s each on 16 vCPUs (AMD EPYC, Intel Xeon).", "melt and quench of the insulator on the channel with PET-MAD, 10 runs (284 atoms): 820 to 1,860 s each on 16 vCPUs (AMD EPYC, Intel Xeon).", "r²SCAN relaxation of the stack in our DFT code, 10 runs (380 atoms): 217 to 698 s each on 16 vCPUs (AMD EPYC, Intel Xeon)."]}